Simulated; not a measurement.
{"formula": "CaCrO3", "space_group": "Pnma", "property": "band gap and magnetic moments under pressure", "method": {"name": "r²SCAN+U (U = 1 eV on Cr), from cells of slightly less and more volume with the shape and atoms relaxed, at 0 K", "program": "dft", "known_error": "In our tests of r²SCAN on nine mostly stiff crystals without moments, the gap's dE/d ln V was on average 1.0 eV from the measured one and its dE/dP 7 meV per GPa, though a soft crystal's error per GPa can be many times that, and those tests say nothing of a magnet's slopes."}, "notes": ["The remaining notes are on the crystal's structure and ground state.", "r²SCAN+U can choose the wrong magnetic order, or give one to a crystal that really has none."], "caution": "Some of these results are doubtful; see the notes after them.", "values": {"gap_slope_with_pressure_meV_per_GPa": -1.1, "gap_slope_with_log_volume_eV": 0.22, "least_direct_gap_slope_with_log_volume_eV": -0.08, "log_moment_slope_with_log_volume": 0.56, "hydrostatic_bulk_modulus_GPa": 194}, "measured": ["Measured: bulk modulus 189 GPa (perovskite, 298 K, high-pressure x-ray diffraction)."], "structure": {"cell": {"a": 5.376, "b": 7.401, "c": 5.272}, "sites": [["Ca", "4c", 0.0398, 0.25, 0.4931], ["Cr", "4a", 0, 0, 0], ["O", "4c", 0.4861, 0.25, 0.5682], ["O", "8d", 0.2065, 0.536, 0.7178]], "relaxed_in": "r²SCAN+U (U = 1 eV on Cr)", "starting_structure": "a calculated one from the Materials Project"}, "ground_state": {"method": "r²SCAN+U", "program": "dft", "energy_above_hull_meV_per_atom": 46, "band_gap_eV": 0.64, "magnetic_order": "antiferromagnetic"}, "notes_on_the_results": {"notes": ["With 2% less and more volume (steps of 0.02 in ln V), and the shape and atoms relaxed, in the same magnetic order, the pressure changes by +4.06 and −3.71 GPa, which is a bulk modulus of 194 GPa. Each 1% of volume changes a by 0.38%, b by 0.30% and c by 0.32%.", "The r²SCAN+U gap changes by −5 meV when squeezed and by +4 meV when stretched, so dE/d ln V is 0.22 eV and dE/dP is −1.1 meV per GPa.", "The least direct gap changes by +1 meV when squeezed and by −2 meV when stretched, so its dE/d ln V is −0.08 eV and its dE/dP is 0.4 meV per GPa.", "The integral of the spin density's size, which is 0.43 μB per atom, changes by −1.10% when squeezed and by +1.13% when stretched, so d ln m/d ln V is 0.56.", "A slope of under 1 eV in the volume is within the method's error, so even its sign is unsure.", "The remaining notes are on the crystal's structure and ground state.", "In our tests on oxides of tetravalent or pentavalent Cr, so narrow a gap in r²SCAN with a U was typically a quarter of HSE06's. So it may be several times too narrow, though the only one that we could set against measurement was too wide."]}, "run_times": {"this_property": ["r²SCAN+U relaxation in a fixed cell, 8 runs (20 atoms, 200 k-points, spin-polarised): from 27 s (1 step) to 77 s (6 steps) on 16 vCPUs (AMD EPYC), summing to 7.0 min.", "r²SCAN+U single point with band energies, 3 runs (20 atoms, 200 k-points, bands at 55 k-points, spin-polarised): 23 to 28 s each on 16 vCPUs (AMD EPYC), summing to 77 s.", "Together these used 2.2 vCPU-hours."]}}